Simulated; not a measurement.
{"formula": "LaInO3", "space_group": "P6_3cm", "property": "relaxed structure and formation energy", "method": {"name": "r²SCAN", "program": "dft", "known_error": "On oxides and halides in our tests, it missed measured formation enthalpies by 0.07 eV per atom and volumes by 1% on average. Its competing phases and elements may have used one too. Put on one zero, their energies agreed within 0.13 meV per atom in nine of ten, but about one magnetic run in fifty ended in another state."}, "notes": ["A learned potential took the relaxation's first steps, and DFT finished it. No distortion of lower symmetry was looked for, except any that an order of spins or orbitals brings, so the crystal may be unstable against one.", "The hull is built from a list of measured and predicted phases of these elements, in the same method. Most of those were relaxed by a learned potential and then loosely by DFT, which in a few left the potential's cell as it was.", "A label such as La1 counts that element's sites, in the structure's order.", "The formation energy is relative to double hcp La, tetragonal In and O₂ molecules.", "The gap in r²SCAN is typically 20 to 30% too narrow, by our tests."], "values": {"formation_energy_eV_per_atom": -2.773, "energy_above_hull_meV_per_atom": 25, "cohesive_energy_eV_per_atom": 5.74, "band_gap_eV": 2.71, "gap_is_direct": false, "least_direct_gap_eV": 2.88, "density_g_per_cm3": 6.39, "volume_Å3_per_atom": 15.69, "magnetic_order": "none", "dimensions_of_bonding": 3, "is_polar": true, "nearest_neighbours_Å": {"In–O": 2.07, "La–O": 2.43}, "neighbours": {"La1": "7 O (3 at 2.43, 3 at 2.47 and 1 at 2.63 Å)", "La2": "7 O (3 at 2.44, 3 at 2.45 and 1 at 2.76 Å) [1 more O at 3.45 Å]", "In": "5 O at 2.07 to 2.22 Å [InO₅ trigonal bipyramid]", "O1 and O2": "3 In at 2.21 to 2.22 Å and 1 La at 2.63 to 2.76 Å", "O3 and O4": "1 In at 2.07 to 2.08 Å and 3 La at 2.43 to 2.47 Å"}, "shortest_distances_of_other_pairs_Å": {"La–In": 3.63, "In–In": 3.81, "La–La": 3.82}, "lowest_mixture_of_other_formulas": [{"formula": "In2O3", "space_group": "Ia-3", "share_of_atoms": 0.5, "formation_energy_eV_per_atom": -1.851, "structure_is_from": "the Materials Project"}, {"formula": "La2O3", "space_group": "P-3m1", "share_of_atoms": 0.5, "formation_energy_eV_per_atom": -3.683, "structure_is_from": "the Materials Project"}], "energy_above_that_mixture_meV_per_atom": -7}, "measured": ["Measured on LaInO3 (Pnma): volume 13.97 Å³/atom (295 K, diffraction)."], "structure": {"cell": {"a": 6.61, "c": 12.437}, "sites": [["La", "2a", 0, 0, 0], ["La", "4b", "1/3", "2/3", 0.0302], ["In", "6c", 0.3337, 0, 0.2682], ["O", "2a", 0, 0, 0.2886], ["O", "4b", "1/3", "2/3", 0.2524], ["O", "6c", 0.3136, 0, 0.1012], ["O", "6c", 0.3531, 0, 0.4347]], "relaxed_in": "r²SCAN", "before_relaxation": {"source": "a calculated one from the Alexandria database", "space_group": "P6_3cm", "cell": {"a": 6.658, "c": 12.527}, "sites": [["La", "2a", 0, 0, 0], ["La", "4b", "1/3", "2/3", 0.0303], ["In", "6c", 0.3339, 0, 0.268], ["O", "2a", 0, 0, 0.29], ["O", "4b", "1/3", "2/3", 0.2501], ["O", "6c", 0.313, 0, 0.0998], ["O", "6c", 0.3538, 0, 0.4355]]}}, "notes_on_the_results": {"notes": ["Through its 7 O, each La shares edges with 6 La and 3 In, and corners with 3 In. Through its 5 O, In shares edges with 3 La, and corners with 3 La and 6 In (In–O–In 119°).", "The crystal lies 25 meV per atom above another structure of this formula, a measured one (COD 2013696) in space group Pnma. That structure has a formation energy of −2.798 eV per atom and 14.1 Å³ per atom, and is listed with 20 atoms in its primitive cell. On its own mesh of k-points, that structure's gap is 3.5 eV in r²SCAN.", "The relaxed crystal is itself among the listed phases, one built by analogy with a form of GdInO₃.", "No moments survive from a start with parallel spins.", "The band gap is indirect, from M to Γ. The least direct gap lies at a point near k = (0.05, 0, 0). Here k is in the reciprocal axes of the conventional cell."]}, "run_times": {"relaxation_and_ground_state": ["The learned potential PET-MAD, first guess at the structure, which DFT may not use (30 atoms): 13 s on 4 vCPUs (AMD EPYC).", "r²SCAN single point, 2 runs (30 atoms): 27 s (32 k-points, spin-polarised) and 28 s (108 k-points) on 4 vCPUs (AMD EPYC).", "r²SCAN relaxation (30 atoms, 32 k-points, 5 steps): 12 s on 16 vCPUs (AMD EPYC).", "r²SCAN single point with band energies, 3 runs (30 atoms, 32 k-points): from 12 s (bands at 14 k-points) to 27 s (bands at 39 k-points) on 16 vCPUs (AMD EPYC), summing to 56 s.", "Together these used 23 vCPU-minutes."]}}